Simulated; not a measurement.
{"formula": "Sr2GaNbO6", "space_group": "I4/m", "property": "point defect", "of": {"defect": "La on Sr's site"}, "method": {"name": "r²SCAN supercell at one k-point, searched from several starting structures in PBEsol, corrected for its size, and set against HSE06's band edges", "program": "VASP 6.6.1, with our DFT code for the band edges and the permittivity, and pydefect 0.10.1 for the correction", "known_error": "Twenty donors' levels were 0.15 eV from measured ones on average, but the seven deeper than 0.1 eV were 0.4 off and the worst 1.4; formation energies were 0.5 eV off for Schottky and Frenkel pairs, nearly all in halides, and a like calculation of neutral oxygen vacancies was 0.8 eV off."}, "notes": ["Charges from +1 to −1 were calculated, in a supercell of 60 atoms whose images lie 9.6 Å apart. There, at one mean-value k-point, away from Γ, VASP relaxed ten defect structures with PBEsol, and then, with r²SCAN, the best at each charge that the defect held. A relaxation stops, often at its first step in the second functional, once it is predicted to gain under 4 meV more in the first or 8 meV in the second, and that gain is counted. One that runs out of steps may have up to 50 meV left. The size correction (after Kumagai and Oba) uses a static permittivity of 28 to 31 by axis.", "Only the nearest neighbours are listed, so longer bonds may be left out. In such a compound of Nb, HSE06's gap may be too wide as well as too narrow, and the levels' depths err with it. The edges' error also passes into the formation energies of charged states, and of those with a shallow or localised carrier.", "The remaining notes are on the crystal's structure and ground state.", "In a wide-gap oxide of Ti, V, Nb, Ta, Mo or W, the gap in r²SCAN is typically 0 to 15% below the measured edge of absorption, by our tests."], "caution": "Some of these results are doubtful; see the notes after them.", "values": {"host_band_gap_eV": 4.96, "stable_charges": [1, 0], "further_charges_may_be_stable": true, "transition_levels": [{"charges": "+1/0", "above_valence_band_eV": 4.23, "below_conduction_band_eV": 0.73, "kind": "electron localised at the defect"}], "formation_energy_with_fermi_level_at_valence_band_top_eV": {"+1": -3.43, "0": 0.79}, "formation_energy_with_fermi_level_in_mid_gap_eV": -0.95, "growth_for_these_energies": {"favours_the_defect": "most", "chemical_potentials_from_elements_at_0_K_eV": {"La": -3.98, "Sr": -2.98}, "in_equilibrium_with": ["elemental Ga", "solid LaGaO₃ from the Materials Project", "solid LaNbO₄ from the Materials Project", "solid La₃NbO₇ from the Materials Project"]}, "unpaired_electrons": {"+1": 0, "0": 1}, "capture_of_a_carrier": {"charge_before": 0, "captures": "hole", "zero_phonon_line_eV": 4.23, "relaxation_energy_eV": 0.87, "mean_phonon_energy_meV": 79, "huang_rhys_factor": 11.0, "classical_barrier_to_nonradiative_capture_eV": 3.26, "emission_peak_if_radiative_eV": 3.36, "emission_width_at_300_K_eV": 0.65}}, "structure": {"cell": {"a": 5.562, "c": 7.929}, "sites": [["Sr", "4d", 0, 0.5, 0.25], ["Ga", "2a", 0, 0, 0], ["Nb", "2b", 0, 0, 0.5], ["O", "4e", 0, 0, 0.2501], ["O", "8h", 0.2218, 0.2779, 0]], "relaxed_in": "r²SCAN", "starting_structure": "a calculated one from the Materials Cloud three-dimensional crystals database, as copied in the data set Massive Atomic Diversity"}, "ground_state": {"method": "r²SCAN", "program": "our DFT code", "energy_above_hull_meV_per_atom": 0, "magnetic_order": "none"}, "notes_on_the_results": {"notes": ["Aligned by the mean electrostatic potential, HSE06's valence-band top lies 0.75 eV below r²SCAN's, and its conduction-band bottom 0.35 eV above r²SCAN's, whose gap is 3.86 eV with the supercell's settings. Unless it is said below, a deep level stays put while those edges move, so its depth changes by that edge's shift.", "At the level (+1/0) the electron is localised on a single Nb (one with 6 O neighbours). Its energy is taken from the orbital that it fills, in the distorted cell with that orbital empty, since r²SCAN would spread it out, and moves with the conduction-band bottom from r²SCAN to HSE06. It isn't known whether the defect can turn negative, since no starting structure put a second electron into the first one's distortion.", "At a charge of +1, it has 12 O at 2.53 to 2.98 Å, where Sr had 12 O at 2.64 to 2.95 Å. At a charge of 0 the defect has the localised electron. 74% of its orbital is on one Nb. The Nb's 6 bonds to O, of 1.97 to 2.02 Å, lengthen by between 0.00 and 0.08 Å.", "At a charge of 0 the defect can capture a hole from the valence-band top, which frees 4.23 eV. The atoms then move, by 2.0 amu^½ Å in mass-weighted distance, and give 0.87 eV to phonons, so the emission peaks at 3.36 eV. Of that relaxation, 0.39 eV is the correction for the cell's size, mostly for the ions' polarisation beyond it. The motion and its forces are only those within the cell. By the forces that set off that motion, the phonons' mean energy is 79 meV, and so the Huang–Rhys factor is 11. That makes the band 0.62 eV wide at half its height in the cold, and 0.65 eV at 300 K. The two states' parabolas cross 3.3 eV up, which is the classical barrier to capture without light. Any error in HSE06's gap passes into these energies. Stiff modes rule the phonons' mean energy, so the Huang–Rhys factor is a lower bound. The hole is taken from its band's edge, though by this method it first traps itself in this crystal, by 0.39 eV, which would lower the zero-phonon line by as much. In our tests in GaN, this method's emission peaks were 0.15 to 0.9 eV too low.", "Where La has a partly filled d or f shell, its levels are less sure, since r²SCAN misplaces such a shell. At a charge of −1 the extra electrons spread widely from each of the search's usual starting structures that settled in PBEsol, whose conduction band lies too low. A DX centre isn't ruled out.", "By this method an electron also traps itself in the perfect crystal, by 0.55 eV, so no more than the rest of its depth binds it to the defect.", "O₂ is taken as no richer than at 1000 K and 1 bar, and all else is at 0 K. With the Fermi level less than 3.43 eV above the valence-band top its energy is below zero, so it would form until it had pushed the Fermi level back."]}, "run_times": {"this_property": ["Our DFT code, r²SCAN single point (10 atoms, 4×4×4 k-mesh): 7 s on 4 vCPUs (AMD EPYC).", "Our DFT code, HSE06 single point with band energies (10 atoms, 4×4×4 k-mesh, bands at 4 k-points): 27 s on 16 vCPUs (AMD EPYC).", "Our DFT code, r²SCAN single point with band energies (10 atoms, 6×6×6 k-mesh, bands at 4 k-points): 10 s on 4 vCPUs (AMD EPYC).", "Our DFT code, r²SCAN DFPT Γ-point phonons, permittivity and Born charges with their ground state (10 atoms, 4×4×4 k-mesh, further k-points of its own for the field's response): 14 s on 16 vCPUs (AMD EPYC).", "pydefect, finite-size charge corrections, 15 runs: 2 s each on 4 vCPUs (AMD EPYC), summing to 30 s.", "Its runs, timed or not, include those on the perfect crystal, and any on an element, but not those behind its hull of competing phases."]}}